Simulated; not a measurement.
{"formula": "Mg3ZnO4", "space_group": "Cm", "property": "band gap under pressure", "method": {"name": "r²SCAN, from cells of slightly less and more volume with the shape and atoms relaxed, at 0 K", "program": "dft", "known_error": "In our tests of r²SCAN on nine mostly stiff crystals without moments, the gap's dE/d ln V was on average 1.0 eV from the measured one and its dE/dP 7 meV per GPa, though a soft crystal's error per GPa can be many times that."}, "notes": ["The remaining notes are on the crystal's structure and ground state.", "The gap in r²SCAN is typically 20 to 30% too narrow, by our tests."], "caution": "The crystal's structure or ground state is in some doubt; see the notes after the results.", "structure": {"cell": {"a": 11.656, "b": 3.274, "c": 5.655, "beta": 119}, "sites": [["Mg", "2a", 0, 0, 0], ["Mg", "2a", 0.2488, 0, 0.915], ["Mg", "2a", 0.498, 0, 0.5028], ["Zn", "2a", 0.7461, 0, 0.4172], ["O", "2a", 0.0554, 0, 0.723], ["O", "2a", 0.3032, 0, 0.3046], ["O", "2a", 0.5503, 0, 0.2197], ["O", "2a", 0.8053, 0, 0.8086]], "relaxed_in": "r²SCAN", "starting_structure": "an ordered model of a disordered alloy, made by putting other elements into a structure from the Materials Project or the Crystallography Open Database and relaxing it with the learned potential PET-OMat"}, "values": {"gap_slope_with_pressure_meV_per_GPa": 26.0, "gap_slope_with_log_volume_eV": -3.32, "least_direct_gap_slope_with_log_volume_eV": -3.32, "hydrostatic_bulk_modulus_GPa": 128}, "ground_state": {"method": "r²SCAN", "program": "dft", "energy_above_hull_meV_per_atom": 82, "band_gap_eV": 3.21, "magnetic_order": "none"}, "notes_on_the_results": {"notes": ["With 2% less and more volume (steps of 0.02 in ln V), and the shape and atoms relaxed, the pressure changes by +2.65 and −2.47 GPa, which is a bulk modulus of 128 GPa. Each 1% of volume changes a by 0.45%, b by 0.24% and c by 0.25%, and the angles too.", "The r²SCAN gap changes by +67 meV when squeezed and by −66 meV when stretched, so dE/d ln V is −3.32 eV and dE/dP is 26.0 meV per GPa.", "The gap stays direct, so the least direct gap has nearly the same slope.", "The remaining notes are on the crystal's structure and ground state.", "Another structure of this formula, one from the Materials Project in space group Pm-3m, lies 60 meV per atom below the crystal."]}, "run_times": {"this_property": ["r²SCAN relaxation in a fixed cell, 9 runs (8 atoms, 384 k-points): from 7 s (1 step) to 20 s (4 steps) on 16 vCPUs, summing to 1.8 min.", "r²SCAN single point with band energies, 3 runs (8 atoms, 96 k-points, bands at 85 k-points): 9 to 10 s each on 4 vCPUs (AMD EPYC), summing to 28 s.", "Together these used 30 vCPU-minutes."]}}